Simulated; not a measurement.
{"formula": "C2H6Se2", "space_group": "Fdd2", "property": "Bader charges", "method": {"name": "r²SCAN+rVV10, with Bader's analysis of the density", "program": "our DFT code", "known_error": "In our tests on over 100 crystals, our DFT code's and VASP's mean charges of an element differed by 0.01 e in the median, and by about 0.3 e at most, in perchlorates, where our DFT code's match a calculation with all the electrons."}, "notes": ["A Bader charge is not an oxidation state: in a salt it's usually smaller, and in an alloy it also counts how the atoms share the space.", "Our own script averages the atoms' charges, and gives any maximum of the density on a bond between two like atoms of a non-metal or metalloid to those atoms.", "The remaining notes are on the crystal's structure and ground state.", "In a crystal of molecules, the gap in r²SCAN+rVV10 was typically 35 to 45% narrower than by G₀W₀ in our tests."], "structure": {"cell": {"a": 17.396, "b": 21.96, "c": 5.122}, "sites": [["C", "16b", 0.0428, 0.0952, 0], ["C", "16b", 0.0691, 0.2375, 0.5074], ["H", "16b", 0.0091, 0.3836, 0.4232], ["H", "16b", 0.0133, 0.2192, 0.562], ["H", "16b", 0.0348, 0.0461, 1.0158], ["H", "16b", 0.0586, 0.1135, 0.1899], ["H", "16b", 0.0683, 0.2871, 0.5165], ["H", "16b", 0.0859, 0.2227, 0.3129], ["Se", "16b", 0.1034, 0.4613, 0.0108], ["Se", "16b", 0.1274, 0.1062, 0.7516]], "relaxed_in": "r²SCAN+rVV10", "starting_structure": "a calculated one from the Materials Project"}, "values": {"mean_charges_e": {"C": -0.23, "H": 0.06, "Se": 0.05}, "mean_basin_volumes_Å3": {"C": 11.4, "H": 6.5, "Se": 30.4}}, "ground_state": {"method": "r²SCAN+rVV10", "program": "our DFT code", "energy_above_hull_meV_per_atom": 94, "magnetic_order": "none"}, "run_times": {"this_property": ["Our DFT code, r²SCAN+rVV10 single point with Bader charges (40 atoms, 160 k-points): 32 s on 16 vCPUs (AMD EPYC)."]}}